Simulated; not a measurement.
{"formula": "Cs2Bi3", "space_group": "Fmmm", "property": "optical response and colour of a metal", "method": {"name": "r²SCAN+rVV10", "program": "dft", "known_error": "In our tests on 21 metals, its reflectance near 633 nm missed the measured one by 4 percentage points in the median, but by 19 to 28 in copper, TiN and AuAl₂, and in an earlier test by 38 in VN."}, "notes": ["The spectrum is that of independent particles, without local fields or spin–orbit coupling. The free electrons' damping isn't calculated, but taken as 0.1 eV. The transitions between bands are smeared by 0.1 eV, and their lifetimes, which would smooth peaks and dips, are left out.", "A reflectance is a flat surface's at normal incidence, and the colour is that of its mirror reflection in daylight. They and ε are means over polarisations. The film is free-standing and has that mean ε, and the sunlight is AM1.5G. The sphere is far smaller than the wavelength, and a value for a range is a mean over photon energy. The dip is the lowest clear local minimum from 390 to 750 nm, and its place is only rough."], "caution": "Some of these results are doubtful; see the notes after them.", "structure": {"cell": {"a": 9.109, "b": 12.285, "c": 16.54}, "sites": [["Cs", "8f", 0.25, 0.25, 0.25], ["Cs", "8h", 0, 0.2258, 0], ["Bi", "8i", 0, 0, 0.1765], ["Bi", "16n", 0.287, 0, 0.0897]], "relaxed_in": "r²SCAN+rVV10", "starting_structure": "a calculated one, made by putting other elements into a structure from the Materials Project or the Crystallography Open Database and relaxing it with the learned potential PET-OMat"}, "values": {"unscreened_plasma_energy_of_free_electrons_eV": null, "polarisation_of_plasmon_and_onset": "none, as they are those of the mean ε", "lowest_plasmon_eV": null, "interband_onset_eV": null, "reflectance_percent": {"450 nm": 32, "550 nm": 32, "633 nm": 32, "650 nm": 35}, "permittivity_at_633_nm": {"ε1": 2.9, "ε2": 6.3}, "dip_in_reflectance": {"wavelength_nm": 480, "reflectance_percent": 30}, "interband_ε2": {"0.5 eV": 7.4, "0.75 eV": 11, "1 eV": 12, "1.25 eV": 8.8, "1.5 eV": 14, "2 eV": 6.2, "3 eV": 8.1, "5 eV": 4.0}, "colour_CIELAB": {"L*": 63, "a*": 0, "b*": 0, "C*": 0}, "sunlight_absorbed_by_an_opaque_piece_percent": 65, "daylight_through_a_10_nm_film_percent": 53, "width_of_hyperbolic_range_eV": 0.0, "absorption_of_a_small_sphere_in_water_um2_per_um3": {"400 to 700 nm": 14, "700 to 1350 nm": 3.8}, "mean_interband_ε2_from_800_to_2500_nm": 11}, "ground_state": {"method": "r²SCAN+rVV10", "program": "dft", "energy_above_hull_meV_per_atom": 18, "magnetic_order": "none"}, "notes_on_the_results": {"notes": ["In this method it is a semimetal, whose few free carriers depend on how the Fermi level is smeared. Their plasma energy comes out about 0.5 eV (0.8 along a, 0.4 along b and 0.4 along c), which is too rough to count as a value, and the plasmon gets none either.", "Up to 8 eV, the mean ε₂ of the transitions between bands has local peaks of 13 at 0.9 eV, 15 at 1.6 eV, 8.5 at 3.1 eV and 5.5 at 5.6 eV. It is already over 1 at 0.3 eV, the lowest energy that is looked at, so no onset is given.", "At 633 nm, by axis, ε is 1.4 + 9.7i along a, 6.6 + 0.67i along b and 0.68 + 8.6i along c. Depending on the polarisation, it reflects 39% along a, 20% along b and 38% along c, a contrast of 20 points by the unrounded values.", "Between 0.5 and 5 eV, a small sphere of it in water absorbs with its most prominent peak at 1.94 eV, where its cross-section for each volume is 13 μm² per μm³ and ε is 0.23 + 9.2i for the polarisation that absorbs most. By 5 eV that cross-section has risen further, to 91. The sphere's plasmon needs ε₁ near −3.5 and a small ε₂.", "From 3.14 eV to 5.80 eV, ε₁ is negative for one polarisation and positive for another, and that is the widest of several such stretches. But to count as hyperbolic it has to be larger in size than ε₂ in both, and no such range is 0.05 eV wide. Within that stretch it comes nearest at 4.98 eV, where ε is −2.0 + 4.0i along a, 2.1 + 3.6i along b and −2.5 + 4.6i along c.", "The remaining notes are on the crystal's structure and ground state.", "The ground state's bands, in r²SCAN+rVV10, touch or overlap only slightly, and that functional can close a real gap.", "Spin–orbit coupling takes the ground state's density of states at the Fermi level from 0.05 to 0.07 per eV per atom."]}, "run_times": {"this_property": ["r²SCAN+rVV10 single point with independent-particle optics (10 atoms, 144 k-points, 36-point k-mesh for the optics, 183 bands, k·p interpolation between the k-points): 43 s on 16 vCPUs (Intel Xeon)."]}}